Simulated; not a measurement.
{"formula": "LaCu2Ag2", "space_group": "I4/mmm", "property": "electric field gradients and quadrupole couplings", "method": {"name": "r²SCAN", "program": "dft", "known_error": "In our tests on 74 crystals, 83 quadrupole couplings of various elements lay typically 10% from the measured ones, and within 25% four times in five, though small ones can be far off."}, "notes": ["The gradients are for atoms at rest. Vzz is the tensor's principal value of largest size. A coupling is the size of eQVzz/h, for the isotope's tabulated quadrupole moment Q (Stone, IAEA, INDC(NDS)-0833, 2021)."], "caution": "Some of these results are doubtful; see the notes after them.", "structure": {"cell": {"a": 4.095, "c": 11.515}, "sites": [["La", "2a", 0, 0, 0], ["Cu", "4e", 0, 0, 0.3958], ["Ag", "4d", 0, 0.5, 0.25]], "relaxed_in": "r²SCAN", "starting_structure": "a calculated one from the Alexandria database"}, "values": {"sites": {"La": {"Vzz_1e21_V_per_m2": null}, "Cu": {"Vzz_1e21_V_per_m2": -5.5, "asymmetry": 0.0, "Vzz_axis": "along c (towards a neighbouring Cu)", "isotope": "63Cu", "quadrupole_coupling_size_MHz": 29.3, "highest_NQR_line_MHz": 14.6}, "Ag": {"Vzz_1e21_V_per_m2": 0.85, "asymmetry": 0.0}}}, "ground_state": {"method": "r²SCAN", "program": "dft", "energy_above_hull_meV_per_atom": 70, "magnetic_order": "none"}, "notes_on_the_results": {"notes": ["In 10²¹ V/m², Vzz comes out as +0.54 (asymmetry 0.00) at La. That isn't given as a value, since it changes much with the k-points.", "By Löwdin's projections, Cu's d orbitals hold 9.76 electrons, and dxy + dx²−y² − (dxz + dyz)/2 − dz² is −0.01, with z along the axis of Vzz. These counts move charge from anions to cations, so they compare only between sites with like neighbours, and to about 0.03 electron. A positive imbalance makes Vzz more positive, but uneven p orbitals, which aren't counted, often outweigh it.", "At Ag, a coarser mesh of k-points may change the gradient by up to a quarter, or by 0.04 × 10²¹ V/m² where it is small."]}, "run_times": {"this_property": ["r²SCAN single point with electric field gradients, 2 runs (5 atoms): 20 s (1,944 k-points) and 32 s (4,000 k-points) on 4 vCPUs (AMD EPYC).", "r²SCAN single point (5 atoms, 864 k-points): 13 s on 4 vCPUs (AMD EPYC).", "Together these used 4.3 vCPU-minutes."]}}